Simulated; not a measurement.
{"formula": "Pa2VO6", "space_group": "Pnnm", "property": "magnetic ordering temperature, exchange couplings and magnons", "method": {"name": "r²SCAN fit to collinear orders' energies, with a classical Monte Carlo", "program": "The DFT code and UppASD 6.0.2", "known_error": "On insulators in our tests, it came within a quarter of the measured ordering temperature for 8 of 17, and was mostly too high."}, "notes": ["These values belong to the calculated collinear order, which may well not be the real one, and another order would have others.", "The couplings are from the energies of collinear orders, with the relaxed crystal held. 16 runs were made, in cells of up to 36 atoms. The k-meshes have 32 to 64 points.", "The Curie–Weiss temperature is much rougher than an ordering temperature, and can have the wrong sign where couplings compete.", "A coupling's neighbours are the number of such pairs that an atom of its first site has, on average.", "With the same couplings, quantum spins S would have mean-field and Curie–Weiss temperatures (S + 1)/S times as large as these classical ones.", "The values leave out spin–orbit coupling.", "The remaining notes are on the crystal's structure and ground state.", "Few compounds of Pa have been made, so a missing competing phase is likelier than usual.", "r²SCAN can choose the wrong magnetic order, or give one to a crystal that really has none."], "caution": "Some of these results are doubtful; see the notes after them.", "values": {"curie_temperature_K": null, "mean_field_temperature_K": null, "curie_weiss_temperature_K": 20, "model_keeps_the_order": null, "magnon_bandwidth_meV": null, "mean_spins_with_what_they_induce_μB": {"V": 3.0}, "chief_couplings": [{"pair": "V–V", "distance_Å": 5.39, "neighbours": 2, "J_meV": 0.32}, {"pair": "V–V", "distance_Å": 5.52, "neighbours": 2, "J_meV": -1.06}, {"pair": "V–V", "distance_Å": 5.95, "neighbours": 8, "J_meV": 0.82}]}, "structure": {"cell": {"a": 5.386, "b": 5.522, "c": 9.074}, "sites": [["Pa", "4e", 0, 0, 0.1943], ["V", "2c", 0, 0.5, 0], ["O", "4g", 0.1773, 0.1664, 0], ["O", "8h", 0.2157, 0.6591, 0.1666]], "relaxed_in": "r²SCAN", "starting_structure": "a calculated one from the Alexandria database"}, "ground_state": {"method": "r²SCAN", "program": "dft", "energy_above_hull_meV_per_atom": 80, "magnetic_order": "ferromagnetic"}, "notes_on_the_results": {"notes": ["They are fitted to E = −Σ J e·e over pairs of unit vectors, so a positive J favours parallel spins. There are 5 couplings, out to 9.1 Å, which take in those of longer bonds. Of the couplings, 2 are too small to tell from none, and taken as none. The fit has no separate term for one bond within that reach, at 7.71 Å, so its coupling is either missing or taken in by others. The fit misses the energies by 0.06 meV per spin, where those energies span 6.6 meV per spin.", "All of one atom's couplings add up to: V +5.12 meV.", "Cooled in UppASD, the model ends in a spiral with a period of about 26 Å, 0.10 meV per spin below this order. That gain is 3.9% of the cooled state's energy. In that state the V–V pairs at 5.52 Å that are parallel in this order have a mean cosine of +0.22, and the V–V pairs at 5.95 Å that are parallel in this order have a mean cosine of +0.78. The gain is under twice what the fit misses its own energies by, so it doesn't show which state is really lower.", "In a classical Monte Carlo (UppASD) the cooled state orders at 13 K, against 21 K in mean field. Since that state isn't the collinear order that was calculated, neither of its temperatures is given as a value.", "The remaining notes are on the crystal's structure and ground state.", "The crystal lies 80 meV per atom above another structure of this formula, one from our own calculations in space group C2/c.", "Without a U, the gap in r²SCAN of a compound with moments on an open d shell can be several times too narrow."]}, "run_times": {"this_property": ["r²SCAN single point, 15 runs (spin-polarised): from 13 s to 49 s (both of those: 36 atoms, 32 k-points) on 16 vCPUs, summing to 7.3 min.", "r²SCAN single point (18 atoms, 64 k-points, spin-polarised): 35 s on 4 vCPUs (Intel Xeon).", "UppASD, classical Heisenberg Monte Carlo temperature scan with the model's ground state (2 spins and 12 couplings per cell, supercells of some thousands of spins): 22 s on 16 vCPUs (Intel Xeon).", "Together these used 2.1 vCPU-hours."]}}